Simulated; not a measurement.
{"formula": "Y3ScC2Se2", "space_group": "P3m1", "property": "effective masses", "method": {"name": "r²SCAN without spin–orbit coupling or phonons, as the bare bands' conductivity masses, averaged over each edge's carriers at 300 K", "program": "The DFT code and BoltzTraP2 26.3.1"}, "notes": ["A carrier's mass is the harmonic mean over directions.", "The distance to the next band is the least at one k-point, among the states within 0.1 eV of the edge.", "Spin–orbit coupling splits a degenerate valence top, and can make the holes' density-of-states mass lighter."], "caution": "Some of these results are doubtful; see the notes after them.", "values": {"electron_mass_mₑ": 0.31, "electron_masses_by_direction_mₑ": {"in the ab plane": 0.23, "along c": 0.79}, "electron_density_of_states_mass_mₑ": 0.94, "effective_density_of_conduction_states_at_300_K_per_cm3": 2.3e+19, "conduction_bottom_at": "M", "distance_to_the_next_conduction_band_eV": 0.37, "hole_mass_mₑ": 0.39, "hole_masses_by_direction_mₑ": {"in the ab plane": 0.39, "along c": 0.38}, "hole_density_of_states_mass_mₑ": 0.59, "effective_density_of_valence_states_at_300_K_per_cm3": 1.1e+19, "valence_top_at": "Γ", "distance_to_the_next_valence_band_eV": 0.0}, "structure": {"cell": {"a": 3.705, "c": 13.01}, "sites": [["Y", "1a", 0, 0, 0], ["Y", "1a", 0, 0, 0.3073], ["Y", "1b", "1/3", "2/3", 0.5132], ["Sc", "1b", "1/3", "2/3", 0.8064], ["C", "1c", "2/3", "1/3", 0.4105], ["C", "1c", "2/3", "1/3", 0.8985], ["Se", "1a", 0, 0, 0.668], ["Se", "1b", "1/3", "2/3", 0.154]], "relaxed_in": "r²SCAN", "starting_structure": "a calculated one from the Open Quantum Materials Database"}, "ground_state": {"method": "r²SCAN", "program": "dft", "energy_above_hull_meV_per_atom": 32, "magnetic_order": "none"}, "notes_on_the_results": {"notes": ["Two bands meet at the valence top, to within 5 meV.", "The gap of these bands, 0.12 eV, is well under HSE06's with spin–orbit coupling, 0.33, so a light band's mass is probably too light.", "The remaining notes are on the crystal's structure and ground state.", "In r²SCAN, a gap as narrow as this crystal's is often half the real one, or less."], "on_the_method": {"known_error": "These bands' gap is far from HSE06's, which our tests don't cover, and a light band's mass can then be off by a factor of two or more."}}, "run_times": {"this_property": ["r²SCAN single point with band energies, 2 runs (8 atoms, 225 k-points): 19 s (bands at 54 k-points) and 22 s (bands at 151 k-points) on 4 vCPUs (AMD EPYC).", "r²SCAN single point with band energies, 4 runs (8 atoms, 225 k-points): from 11 s (bands at 251 k-points) to 15 s (bands at 320 k-points) on 16 vCPUs (AMD EPYC), summing to 49 s.", "BoltzTraP2, band interpolation and Boltzmann transport (8 atoms, 4 bands, 651 irreducible k-points): 35 s on 4 vCPUs (Intel Xeon).", "Together these used 18 vCPU-minutes."]}}